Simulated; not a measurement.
{"material": "amorphous Zr₅₈La₃₀Si₁₂ oxide", "nominal_atomic_percent": {"La": 10.53, "O": 64.91, "Si": 4.21, "Zr": 20.35}, "how_its_cells_were_made": "The learned potential PET-MAD-S 1.6 cooled 6 melts of about 98 atoms (starting temperature 3800 to 4500 K) at 84 to 98 K/ps, with its pressure corrected to DFT's, to 45% of their starting temperature, and then to 300 K in a few ps. VASP, in r²SCAN+rVV10 without spin, then relaxed each glass's atoms and volume at 0 K. Springs kept the hot anions from pairing. So fast a quench leaves more disorder than a real glass has, and the composition may really crystallise or unmix.", "cell": "Number 4 of 6. One cell's values scatter about the glass's.", "atoms_in_the_cell": {"La": 12, "O": 66, "Si": 4, "Zr": 20}, "structure": {"method": "A learned potential's quench, last relaxed in r²SCAN+rVV10 by our DFT code.", "cubic_cell_side_angstrom": 11.263, "positions_angstrom": {"La": [[9.95, 2.76, 9.66], [0.39, 0.56, 7.17], [4.96, 2.13, 0.11], [0.3, 5.13, 6.67], [1.91, 9.09, 5.03], [7.89, 10.32, 6.62], [4.15, 4.1, 5.15], [1.65, 8.58, 1.33], [7.47, 6.03, 5.09], [9.5, 0.6, 1.89], [10.09, 5.59, 1.55], [4.97, 6.42, 8.14]], "O": [[6.03, 4.1, 0.89], [8.96, 2.53, 3.37], [7.43, 9.21, 8.48], [6.81, 0.6, 8.38], [0.96, 4.12, 8.65], [2.47, 10.53, 6.88], [8.1, 5.34, 2.94], [5.31, 10.39, 6.29], [0.68, 9.67, 8.78], [10.9, 9.82, 5.92], [2.54, 5.11, 10.65], [9.44, 8.0, 4.62], [8.59, 3.81, 0.55], [3.41, 0.81, 1.39], [4.13, 10.46, 8.99], [5.12, 4.92, 9.99], [5.21, 6.02, 4.15], [6.5, 8.82, 10.71], [2.51, 10.04, 10.9], [0.84, 1.89, 1.58], [3.51, 3.97, 1.56], [11.1, 1.75, 4.9], [7.19, 6.22, 8.87], [6.67, 1.47, 2.13], [10.24, 6.15, 8.81], [1.79, 7.09, 8.53], [9.14, 9.02, 10.4], [7.88, 10.21, 1.16], [0.09, 10.6, 0.61], [4.75, 2.26, 8.79], [10.0, 10.24, 3.24], [0.68, 4.37, 2.46], [3.34, 6.92, 1.79], [2.83, 1.9, 3.78], [9.24, 8.01, 7.09], [3.76, 8.24, 6.93], [9.5, 4.68, 5.5], [7.66, 1.78, 6.06], [6.22, 4.45, 6.7], [2.2, 10.57, 3.2], [4.74, 0.25, 3.59], [0.42, 1.01, 9.77], [9.57, 11.07, 8.23], [4.61, 9.43, 1.65], [1.69, 4.11, 5.05], [0.41, 7.05, 0.22], [7.29, 11.02, 4.08], [2.59, 2.36, 10.64], [6.2, 3.37, 3.99], [5.93, 6.72, 1.08], [8.45, 6.49, 11.09], [10.22, 2.63, 7.3], [6.27, 7.91, 6.15], [3.94, 7.9, 9.89], [9.03, 0.66, 10.69], [11.21, 4.33, 11.06], [4.27, 8.71, 4.46], [7.59, 3.4, 9.24], [3.48, 4.72, 7.37], [5.8, 0.01, 11.1], [0.42, 7.36, 5.98], [2.46, 1.83, 7.55], [6.77, 8.52, 2.82], [9.45, 7.9, 1.99], [0.43, 8.2, 3.28], [5.03, 1.89, 6.12]], "Si": [[3.26, 0.51, 2.99], [10.12, 8.66, 3.25], [10.37, 8.29, 5.99], [4.96, 8.83, 5.95]], "Zr": [[4.61, 9.55, 10.86], [2.54, 8.97, 8.6], [4.1, 0.49, 7.46], [6.28, 10.58, 2.32], [7.66, 8.09, 0.95], [4.27, 5.52, 0.54], [6.25, 1.42, 4.48], [6.48, 2.65, 7.69], [1.63, 0.6, 0.14], [9.37, 2.73, 5.44], [4.98, 7.54, 2.85], [0.74, 6.0, 9.82], [1.65, 3.73, 0.76], [10.51, 10.46, 9.94], [2.85, 3.4, 8.72], [7.44, 3.55, 2.33], [1.05, 2.8, 3.72], [7.47, 10.67, 9.95], [7.2, 4.92, 10.56], [8.66, 7.52, 9.03]]}}, "density": {"method": "The volume that VASP's r²SCAN+rVV10 gave after the learned potential's quench.", "known_error": "It was 4% from the measured density (root mean square) in 45 oxide glasses and dense films.", "g_per_cm3": 5.42}, "thermal_conductivity": {"method": "Calculated by the harmonic theory of Allen and Feldman, in r²SCAN+rVV10 without spin, by our plane-wave PAW DFT code. That relaxed the cell's atoms again at its volume, to 0.003 eV/Å, and found its force constants by perturbation theory, at 500 eV and Γ. They were interpolated to 4×4×4 wavevectors, with the long-ranged forces of the Born charges. A mode's diffusivity sums its couplings to the others by the heat flux, and we gave that sum's delta function a Gaussian's standard deviation of 1.1 meV, which is four spacings of the lower half of the modes. The modes have Bose–Einstein statistics, and the structure is frozen at every temperature. Anharmonicity, the long free paths of sound waves, any electrons' heat and a film's interfaces are left out.", "known_error": "It usually reads low, and it failed its check on films. For about 55 bulk oxide glasses at room temperature, it gave a median 0.8 of the measured value, and 0.65 to 1.1 for eight in ten. About a quarter of those were measured as diffusivities, which we multiplied by our own heat capacities. For 19 oxide and nitride films the median was 0.8 too, but that range was 0.5 to 1.6, and it predicted the changes between one laboratory's films no better than assuming none. In–Zn and In–Ga–Zn oxides read 0.45 to 0.75, and no oxide of Hf or Zr could be checked. Other temperatures are nearly unchecked, and the cold values can be much lower still, as Si₃N₄'s was at 100 K.", "at_300_k_w_per_m_k": 0.789, "along_x_y_and_z_at_300_k_w_per_m_k": [0.824, 0.754, 0.788], "by_temperature_w_per_m_k": {"100 K": 0.409, "150 K": 0.559, "200 K": 0.665, "250 K": 0.738, "300 K": 0.789, "400 K": 0.85, "500 K": 0.883, "600 K": 0.903}}, "dielectric_response": {"method": "Perturbation theory in r²SCAN+rVV10 by our DFT code, on a shifted 2×2×2 mesh, with the ions' part from the harmonic modes at Γ. One soft mode can dominate that part in a cell.", "known_error": "These weren't themselves checked against measurements. In 356 oxide cells both constants were a median 2% above those of a method in VASP, whose static constant erred by about 25% against measured oxides. That one was 1.6 to 1.8 times too high for five of nine films with much La or Zr, and only 0.4 to 0.6 of the four highest measured constants, those of Nb₂O₅, SrTa₂O₆, LaLuO₃ and a bismuth borate.", "electronic_dielectric_constant": 4.18, "static_dielectric_constant": 22.7, "mean_born_charges_e": {"La": 4.26, "O": -2.47, "Si": 3.5, "Zr": 4.91}}, "run_times": ["r²SCAN+rVV10 relaxation, perturbation theory with a field and Allen–Feldman sums in our DFT code (102 atoms): 626 s on 16 vCPUs (AMD EPYC)."]}